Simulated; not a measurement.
{"formula": "Sr2Pd5Ag5", "space_group": "Pmmm", "property": "orbital make-up of the electronic states", "method": {"name": "r²SCAN, with Löwdin's projections of the states", "program": "our DFT code", "known_error": "In our tests on 61 crystals, our DFT code and VASP agreed within 0.05 eV on a centre and 1 point on a share nine times in ten, but another choice of orbitals often changes a share by 10 to 60% of itself, and typically moves a centre by 0.1 eV, or by 0.3 for an early metal's d and 0.7 for a metal's p."}, "notes": ["Our DFT code projects the states on free atoms' orbitals, made orthogonal by Löwdin's method, and our own script averages over energy, so counts and shares are approximate.", "A shell's centre is the mean energy of the middle 80% of its filled states, over all its element's atoms, and its marks are the means around their 10% and 90% points. Its count includes its share of the bonds, so a formally empty shell has one too.", "Energies are from the Fermi level, and states are counted down to −12 eV. A shell may have gaps between its marks, so its centre is a mean and needn't be a level. Weight in a distant band can pull a mark far out, and the centre too.", "Densities of states are of both spins, and are converged to about 5%, except beside narrow peaks and in dips. Those at the Fermi level are averaged over about 0.1 eV, so beside a steep edge they take in its tail.", "The empty d shell of Sr is projected on for the shares, and not for the counts.", "The d shell of Sr is wide enough to take in part of the neighbours' states, so its weight at the Fermi level can be too high."], "caution": "Some of these results are doubtful; see the notes after them.", "values": {"filled_shells": {"Pd 4d": {"electrons_per_atom": 9.5, "centre_eV": -2.17, "lower_mark_eV": -4.2, "upper_mark_eV": -1.0}, "Ag 4d": {"electrons_per_atom": 9.9, "centre_eV": -4.74, "lower_mark_eV": -5.6, "upper_mark_eV": -3.0}}, "states_at_the_fermi_level_per_eV_per_atom": 0.25, "mean_states_per_eV_per_atom_in_ranges_from_the_fermi_level": {"−1.5 to 0 eV": 0.89, "−0.3 to 0 eV": 0.34, "0 to 0.3 eV": 0.25, "0 to 1.5 eV": 0.3}, "shares_at_the_fermi_level_percent": {"Pd 4d": 38, "Sr 4d": 10, "Ag 4d": 5, "the rest": 46}, "states_at_the_fermi_level_per_eV_per_atom_of_its_element": {"Sr 4d": 0.15, "Pd 4d": 0.23, "Ag 4d": 0.03}}, "structure": {"cell": {"a": 4.458, "b": 5.569, "c": 9.629}, "sites": [["Sr", "1a", 0, 0, 0], ["Sr", "1g", 0, 0.5, 0.5], ["Pd", "1d", 0.5, 0, 0.5], ["Pd", "4v", 0.5, 0.2493, 0.2511], ["Ag", "1f", 0.5, 0.5, 0], ["Ag", "2q", 0, 0, 0.3334], ["Ag", "2r", 0, 0.5, 0.1727]], "relaxed_in": "r²SCAN", "starting_structure": "a calculated one from the Alexandria database"}, "ground_state": {"method": "r²SCAN", "program": "our DFT code", "energy_above_hull_meV_per_atom": 14, "magnetic_order": "none"}, "notes_on_the_results": {"notes": ["Within 1.5 eV of the Fermi level the density of states, per eV and atom and averaged over about 0.1 eV, is highest (2.04) at the lower end of that range. Within 1.5 eV of the Fermi level it is lowest (0.24) at +0.10 eV.", "The rest of the states lies in shells that aren't named, such as most elements' outer s, or in no orbital, as between the atoms. At the Fermi level it is so large that the named shells are a poor description. Most metals' empty p shells aren't projected on, so their neighbours' counts and shares take in part of that weight."]}, "run_times": {"this_property": ["Our DFT code, r²SCAN single point with density of states, 2 runs (12 atoms, 224 k-points, 1,260-point k-mesh for the density of states): 44 to 47 s each on 16 vCPUs (AMD EPYC).", "Of these, the runs added for the analysis of the shells (methods run: r²SCAN) used 13 vCPU-minutes.", "Of these, the runs added for the analysis of the Fermi level (methods run: r²SCAN) used 12 vCPU-minutes.", "A calculation may also rest on runs that weren't added for it."]}}